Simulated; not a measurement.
{"formula": "La2AuZn2", "space_group": "C2/m", "property": "Mössbauer parameters", "of": {"nucleus": "197Au"}, "method": {"name": "r²SCAN", "program": "dft", "known_error": "Those of linear gold(I) were 11 to 38% too small, and those of square-planar gold(III) up to 1.9 mm/s off, most of all where the measured one is near zero."}, "notes": ["Spin–orbit coupling is left out, which can move the gradients at and beside Au. In our tests it moved some heavy elements' by next to nothing, and Bi's in Bi₂Se₃ by over half.", "The line was fitted to shifts from −1.47 to +2.45 mm/s, so one outside that range may be further off."], "values": {"sites": {"Au": {"isomer_shift_mm_per_s": null, "quadrupole_splitting_mm_per_s": 3.55, "Vzz_1e21_V_per_m2": 32.6, "asymmetry": 0.39, "Vzz_axis": "at 80° to its shortest bond (to Zn)"}}}, "structure": {"cell": {"a": 10.517, "b": 4.68, "c": 11.183, "beta": 115.64}, "sites": [["La", "4i", 0.033, 0, 0.3431], ["La", "4i", 0.2035, 0, 0.1125], ["Au", "4i", 0.265, 0, 0.6631], ["Zn", "4i", 0.3645, 0, 0.4351], ["Zn", "4i", 0.4952, 0, 0.11]], "relaxed_in": "r²SCAN", "starting_structure": "a calculated one from the Alexandria database"}, "ground_state": {"method": "r²SCAN", "program": "dft", "energy_above_hull_meV_per_atom": 58, "magnetic_order": "none"}, "notes_on_the_results": {"notes": ["The parameters are for atoms at rest. Velocities are for the γ ray of 77.3 keV. The splitting has the sign of eQVzz, for the ground level's tabulated quadrupole moment Q of +547 mb (Stone, IAEA, INDC(NDS)-0833, 2021).", "At Au the isomer shift comes out as +5.54 mm/s.", "By Löwdin's projections in the DFT code, Au's d orbitals hold 9.61 electrons, and dxy + dx²−y² − (dxz + dyz)/2 − dz² is 0.00, with z along the axis of Vzz. These counts move charge from anions to cations, so they compare only between sites with like neighbours, and to about 0.03 electron. A positive imbalance makes Vzz more positive, but uneven p orbitals, which aren't counted, often outweigh it.", "The isomer shift is against a source in Pt, from the density at the nucleus by a straight line that is fitted to the measured shifts of 12 sites. It misses those by nearly a fifth of their range, so the shift isn't given as a value."]}, "run_times": {"this_property": ["r²SCAN single point with electric field gradients (10 atoms, 1,728 k-points): 63 s on 16 vCPUs (Intel Xeon).", "r²SCAN single point with electric field gradients on a coarser k-mesh as a check (10 atoms, 864 k-points): 3.4 min on 4 vCPUs (Intel Xeon).", "r²SCAN single point (10 atoms, 450 k-points): 23 s on 16 vCPUs (AMD EPYC).", "Together these used 37 vCPU-minutes."]}}